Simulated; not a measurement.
{"formula": "Fr2YCuCl6", "space_group": "Fm-3m", "property": "orbital make-up of the electronic states", "method": {"name": "r²SCAN+rVV10, with Löwdin's projections of the states", "program": "our DFT code", "known_error": "In our tests on 61 crystals, our DFT code and VASP agreed within 0.05 eV on a centre and 1 point on a share nine times in ten, but another choice of orbitals often changes a share by 10 to 60% of itself, and typically moves a centre by 0.1 eV, or by 0.3 for an early metal's d and 0.7 for a metal's p."}, "notes": ["Our DFT code projects the states on free atoms' orbitals, made orthogonal by Löwdin's method, and our own script averages over energy, so counts and shares are approximate.", "A shell's centre is the mean energy of the middle 80% of its filled states, over all its element's atoms, and its marks are the means around their 10% and 90% points. Its count includes its share of the bonds, so a formally empty shell has one too.", "Energies are from the valence-band top, and states are counted down to −12 eV, or −17 for Y 4d and Cl 3p. A shell may have gaps between its marks, so its centre is a mean and needn't be a level. Weight in a distant band can pull a mark far out, and the centre too.", "The shares of the highest filled and the lowest empty state are means over any states that are degenerate with them. Those within 0.3 eV can differ, since a flatter band nearby can outweigh that state.", "The rest of the states lies in shells that aren't named, such as most elements' outer s, or in no orbital, as between the atoms. Most metals' empty p shells aren't projected on, so their neighbours' counts and shares take in part of that weight.", "The d shell of Y is wide enough to take in part of the neighbours' states, so its weight in the filled states can be too high.", "The values leave out spin–orbit coupling.", "The remaining notes are on the crystal's structure and ground state.", "Nearly all the compounds of Fr from which the hull is built are copies of like elements' compounds, so a missing competing phase is likelier than usual.", "r²SCAN binds monovalent Cu in halides too weakly against divalent Cu and the metal, by 0.3 to 0.5 eV for each Cu atom in our tests against measurement. So it makes the real CuCl, CuBr and CuI unstable, and halides with less Cu too stable.", "r²SCAN+rVV10 puts Cu's and Ag's filled d levels too high, so such a compound's gap is typically 1 to 2 eV too narrow, and can close."], "values": {"filled_shells": {"Y 4d": {"electrons_per_atom": 1.7, "centre_eV": null, "lower_mark_eV": null, "upper_mark_eV": -2.8}, "Cu 3d": {"electrons_per_atom": 9.9, "centre_eV": -0.44, "lower_mark_eV": -1.8, "upper_mark_eV": -0.1}, "Cl 3p": {"electrons_per_atom": 5.6, "centre_eV": -3.78, "lower_mark_eV": -5.2, "upper_mark_eV": -2.9}}, "shares_within_0.3_eV_of_the_valence_band_top_percent": {"Cu 3d": 85, "Cl 3p": 10, "Y 4d": 2, "the rest": 3}, "shares_within_0.3_eV_of_the_conduction_band_bottom_percent": {"Y 4d": 78, "Cl 3p": 10, "the rest": 11}, "shares_of_the_highest_filled_state_percent": {"Cu 3d": 83, "Cl 3p": 15, "the rest": 2}, "shares_of_the_lowest_empty_state_percent": {"Y 4d": 76, "Cl 3p": 10, "Cu 3d": 1, "the rest": 12}}, "structure": {"cell": {"a": 10.385}, "sites": [["Fr", "8c", 0.25, 0.25, 0.25], ["Y", "4a", 0, 0, 0], ["Cu", "4b", 0.5, 0.5, 0.5], ["Cl", "24e", 0.254, 0, 0]], "relaxed_in": "r²SCAN+rVV10", "starting_structure": "a guess, made by putting other elements into another crystal's structure, with its cell estimated from like compounds, by learned potentials and a fit to DFT's volumes"}, "ground_state": {"method": "r²SCAN+rVV10", "program": "our DFT code", "energy_above_hull_meV_per_atom": 19, "magnetic_order": "none"}, "notes_on_the_results": {"notes": ["Part of Y 4d lies far down, among the s bands, which pull its lower mark down to −16.0 eV, and can pull its centre too, which comes out at −5.91 eV, so neither is given as a value."]}, "run_times": {"this_property": ["Our DFT code, r²SCAN+rVV10 single point with density of states (10 atoms, 5×5×5 k-mesh, 10×10×10 k-mesh for the density of states): 15 s on 16 vCPUs (Intel Xeon)."]}}